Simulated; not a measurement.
{"formula": "BaNdMn2O5", "space_group": "P4/mmm", "property": "relaxed structure and formation energy", "method": {"name": "r²SCAN", "program": "our DFT code", "known_error": "On compounds of trivalent lanthanides with 4f in the core in our tests, it missed measured volumes by 1.5% and five formation enthalpies by 0.1 eV per atom on average. Its competing phases and elements may have used any of our builds. Put on one zero, their energies agreed within 0.13 meV per atom in nine of ten, but about one magnetic run in fifty ended in another state."}, "notes": ["A learned potential took the relaxation's first steps, and DFT finished it. No distortion of lower symmetry was looked for, except any that an order of spins or orbitals brings, so the crystal may be unstable against one.", "The hull is built from a list of measured and predicted phases of these elements, in the same method. Most of those were relaxed by a learned potential and then loosely by DFT, which in a few left the potential's cell as it was.", "The states at the Fermi level are averaged over about 0.1 eV.", "A label such as O1 counts that element's sites, in the structure's order.", "Our list of phases has no other structure of this formula, so none was compared.", "Nd is calculated as trivalent, with its 4f electrons held in the core, so their moment and levels are left out. Its PAW file is pslibrary's, regenerated with an added f projector that was set by agreement with VASP.", "Holding 4f in the core leaves false steps in formation energy from one lanthanide to the next. In our tests against measurement, and relative to La₂O₃, the sesquioxides in plain r²SCAN are bound too weakly by 0.4 eV for each Pr, 0.25 for Nd and 0.1 for Sm, and too strongly by up to 0.1 for Tb to Er and 0.2 for Tm. Gd's and Lu's, with 4f in the valence, are 0.15 and 0.2 too weak on that scale. The steps are smaller in alloys. The energy above the hull mostly cancels these steps. A frozen 4f shell overstates the lanthanides' contraction.", "Without a U, r²SCAN can turn an insulating oxide or halide with moments into a metal.", "r²SCAN can give a metal moments that are too large, or that the real one lacks, and can choose the wrong order."], "caution": "Some of these results are doubtful; see the notes after them.", "values": {"formation_energy_eV_per_atom": -2.784, "energy_above_hull_meV_per_atom": 0, "band_gap_eV": 0.0, "states_at_fermi_level_per_eV_per_atom": 0.08, "unenhanced_sommerfeld_coefficient_mJ_per_K2_per_mol_of_atoms": 0.2, "density_g_per_cm3": 6.52, "volume_Å3_per_atom": 13.34, "magnetic_order_without_4f_moments": "antiferromagnetic", "kind_of_order_is_decided_in_this_method": true, "net_moment_without_4f_moments_μB_per_formula_unit": 0.0, "dimensions_of_bonding": 3, "is_polar": false, "nearest_neighbours_Å": {"Mn–O": 2.0, "Nd–O": 2.49, "Ba–O": 2.81}, "neighbours": {"Ba": "12 O (4 at 2.81 and 8 at 3.04 Å) [BaO₁₂ cuboctahedron]", "Nd": "8 O at 2.49 Å [NdO₈ cube]", "Mn": "5 O (1 at 2.00 and 4 at 2.01 Å) [MnO₅ square pyramid]", "O1": "2 Mn at 2.00 Å (180° apart) and 4 Ba at 2.81 Å", "O2": "2 Mn at 2.01 Å (162° apart), 2 Nd at 2.49 Å and 2 Ba at 3.04 Å"}, "shortest_distances_of_other_pairs_Å": {"Nd–Mn": 3.34, "Ba–Mn": 3.44, "Mn–Mn": 3.63, "Ba–Nd": 3.81, "Ba–Ba": 3.97, "Nd–Nd": 3.97}, "lowest_mixture_of_other_formulas": [{"formula": "Ba2Nd2Mn4O11", "space_group": "Cmmm", "share_of_atoms": 0.807, "formation_energy_eV_per_atom": -2.805, "structure_is_by_analogy": true}, {"formula": "Ba5Nd8Mn4O21", "space_group": "I4/m", "share_of_atoms": 0.124, "formation_energy_eV_per_atom": -3.08, "structure_is_from": "the Materials Project"}, {"formula": "BaMnO2", "space_group": "P3_121", "share_of_atoms": 0.039, "formation_energy_eV_per_atom": -2.427, "structure_is_by_analogy": true}, {"formula": "Mn", "share_of_atoms": 0.029}], "energy_above_that_mixture_meV_per_atom": -42}, "structure": {"cell": {"a": 3.97, "c": 7.62}, "sites": [["Ba", "1a", 0, 0, 0], ["Nd", "1b", 0, 0, 0.5], ["Mn", "2h", 0.5, 0.5, 0.262], ["O", "1c", 0.5, 0.5, 0], ["O", "4i", 0, 0.5, 0.3023]], "relaxed_in": "r²SCAN", "before_relaxation": {"source": "a calculated one from the Materials Project", "space_group": "P4/mmm", "cell": {"a": 4.025, "c": 7.926}, "sites": [["Ba", "1a", 0, 0, 0], ["Nd", "1b", 0, 0, 0.5], ["Mn", "2h", 0.5, 0.5, 0.2609], ["O", "1c", 0.5, 0.5, 0], ["O", "4i", 0, 0.5, 0.3114]]}}, "notes_on_the_results": {"notes": ["Through its 12 O, Ba shares faces with 4 Ba, 2 Nd and 8 Mn, and corners with 4 Ba and 8 Nd. Through its 8 O, Nd shares faces with 2 Ba, edges with 4 Nd and 8 Mn, and corners with 8 Ba. Through its 5 O, Mn shares faces with 4 Ba, edges with 4 Nd, and corners with 5 Mn (Mn–O–Mn 162 to 180°).", "The formation energy is relative to bcc Ba, double hcp Nd, antiferromagnetic δ-Mn (lower in r²SCAN than its usual form) and O₂ molecules.", "The relaxed crystal is itself among the listed phases, one from the Materials Project, and the Materials Project or the COD lists a sample in its space group.", "The Mn ions lie on a symmetry axis and, by a rough count from the net moment, may have their d level partly filled, and no run started from a Jahn–Teller distortion that alternates from ion to ion. So r²SCAN could have missed a gap that needs such a distortion, or an order of the orbitals or charges."]}, "run_times": {"relaxation_and_ground_state": ["Our DFT code, r²SCAN single point, 17 runs (spin-polarised): from 6 s (9 atoms, 64 k-points) to 56 s (18 atoms, 108 k-points, light settings) on 4 vCPUs, summing to 7.6 min.", "Our DFT code, r²SCAN relaxation, 2 runs (9 atoms, 294 k-points, spin-polarised, 6 steps): 20 to 30 s each on 4 vCPUs.", "Our DFT code, r²SCAN single point with band energies (9 atoms, 810 k-points, bands at 186 k-points, spin-polarised): 56 s on 4 vCPUs (Intel Xeon 6975P-C).", "Together these used 38 vCPU-minutes."]}}